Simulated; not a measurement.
{"formula": "LaIrSiP", "space_group": "P4/nmm", "property": "surface energy and work function", "of": {"face": "(0 0 1)", "termination": "P, with La at 0.60 Å beneath it as cut"}, "method": {"name": "r²SCAN on a slab", "program": "dft", "known_error": "In our r²SCAN tests, work functions were 0.2 eV too low on average and up to 0.7 (37 faces of 16 crystals), and five elements' mean surface energies within 21% of measurement; compounds' are untested."}, "notes": ["The surface stress is rough: in our test on one face of a metal, it went from 0.8 to 1.9 N/m with the mesh and the thickness.", "The cut breaks 11.6 La–P (3.06 Å) bonds per nm², for the two new faces together.", "The slab is bare and stoichiometric. A learned potential (PET-OMat) chose its cut and starting positions, from which r²SCAN relaxed it. A reconstruction may have been missed, and no other thickness was tried.", "The values leave out spin–orbit coupling."], "caution": "Some of these results are doubtful; see the notes after them.", "values": {"surface_energy_J_per_m2": 0.37, "work_function_eV": 4.04, "tensile_surface_stress_averaged_over_directions_N_per_m": 1.2, "outer_atoms_move_out_from_slab_middle_A": {"P": 0.03}}, "structure": {"origin_choice": 2, "cell": {"a": 4.148, "c": 9.31}, "sites": [["La", "2c", 0.25, 0.25, 0.3037], ["Ir", "2a", 0.75, 0.25, 0], ["Si", "2c", 0.25, 0.25, 0.872], ["P", "2c", 0.25, 0.25, 0.632]], "relaxed_in": "r²SCAN", "starting_structure": "a guess, made by putting other elements into another crystal's structure, and relaxing or resizing it with learned potentials", "slab": {"atoms": 16, "thickness_A": 18.6, "surface_cell": {"a": 4.15, "b": 4.15, "gamma": 90.0}}}, "ground_state": {"method": "r²SCAN", "program": "dft", "energy_above_hull_meV_per_atom": 0, "magnetic_order": "none"}, "notes_on_the_results": {"notes": ["The atoms of so soft a crystal can stay where the learned potential left them, with forces under the limit, so the outer atoms' moves are unsure."]}, "run_times": {"this_property": ["The learned potential PET-OMat, first guess at the structure, which DFT may not use (8 atoms): 8 s on 4 vCPUs (Intel Xeon).", "The learned potential PET-OMat, screening and relaxations of candidate slabs, 2 runs (at most 112 atoms): 45 s (1 face) and 3.0 min (12 faces) on 16 vCPUs (AMD EPYC).", "r²SCAN relaxation in a fixed cell, 2 runs (cell with vacuum): 16 s (16 atoms, 81 k-points, 5 steps) and 40 s (40 atoms, 21 k-points, 6 steps) on 16 vCPUs.", "r²SCAN single point, 3 runs: from 18 s (16 atoms, 196 k-points, cell with vacuum) to 1.9 min (8 atoms, 1,550 k-points) on 16 vCPUs (Intel Xeon), summing to 3.5 min.", "r²SCAN single point (8 atoms, 1,372 k-points): 21 s on 4 vCPUs (AMD EPYC).", "Together these used 2.2 vCPU-hours.", "These runs were for 2 cuts of its faces together."]}}